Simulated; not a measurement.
{"formula": "PtPuBr6", "space_group": "C2/m", "property": "band gap", "method": {"name": "HSE06, without phonons or spin–orbit coupling", "program": "dft", "known_error": "We have no test on such magnets, and in our tests on four magnetic dioxides of actinides HSE06 missed the measured gap by 0.3 eV on average."}, "notes": ["Whether the gap is direct is judged in the zone of the magnetic cell, which is twice as large as the crystal's primitive cell and folds its bands.", "Spin–orbit coupling, which is left out, splits a partly filled f shell, and may change this gap markedly.", "The remaining notes are on the crystal's structure and ground state.", "A partly filled 5f shell has several states in r²SCAN, and a calculation can end in one that is up to 0.1 eV per atom above the lowest, with another gap and another ranking of the magnetic orders.", "r²SCAN puts the filled 5f levels of plutonium too high and the empty ones too low, so the real gap may be much wider than r²SCAN's, as it was by 1.5 to 2 eV in our tests of three dioxides.", "r²SCAN+rVV10 can choose the wrong magnetic order, or give one to a crystal that really has none."], "caution": "The crystal's structure or ground state is in some doubt; see the notes after the results.", "values": {"band_gap_eV": 1.16, "gap_type": "indirect, but nearly direct", "least_direct_gap_eV": 1.18, "band_gap_with_spin_orbit_eV": null}, "structure": {"cell": {"a": 6.956, "b": 11.077, "c": 7.01, "beta": 112.71}, "sites": [["Pt", "2a", 0, 0, 0], ["Pu", "2d", 0, 0.5, 0.5], ["Br", "4i", 0.2746, 0, 0.7354], ["Br", "8j", 0.2087, 0.1632, 0.2234]], "relaxed_in": "r²SCAN+rVV10", "starting_structure": "a calculated one from the Alexandria database"}, "ground_state": {"method": "r²SCAN+rVV10", "program": "dft", "energy_above_hull_meV_per_atom": 88, "band_gap_eV": 0.64, "band_gap_with_spin_orbit_eV": 0.59, "magnetic_order": "antiferromagnetic"}, "notes_on_the_results": {"notes": ["HSE06 with spin–orbit coupling isn't set up here for magnets. The change that the coupling makes in r²SCAN+rVV10 would leave a gap of 1.11 eV, but what it does to this partly filled shell there needn't hold in HSE06.", "The remaining notes are on the crystal's structure and ground state.", "The ground state's moments on plutonium are the spins alone, without the orbital moments that spin–orbit coupling brings. The real moments on plutonium, and their order, may be quite different, or they may vanish."]}, "run_times": {"this_property": ["HSE06 single point with band energies, 2 runs (16 atoms, 18 k-points, bands at 8 k-points, spin-polarised): 18 to 19 min each on 16 vCPUs (Intel Xeon).", "PBEsol+U single point, 2 runs (16 atoms, 9 k-points, spin-polarised): 15 to 42 s each on 4 vCPUs (Intel Xeon).", "PBEsol+U search for the lowest filling of the orbitals (16 atoms, 9 k-points, spin-polarised, light settings): 2.1 min on 4 vCPUs (Intel Xeon).", "Together these used 10 vCPU-hours."]}}